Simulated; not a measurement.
{"formula": "Sc2S3", "space_group": "R-3c", "property": "Bader charges", "method": {"name": "r²SCAN, with Bader's analysis of the density", "program": "our DFT code", "known_error": "In our tests on over 100 crystals, our DFT code's and VASP's mean charges of an element differed by 0.01 e in the median, and by about 0.3 e at most, in perchlorates, where our DFT code's match a calculation with all the electrons."}, "notes": ["A Bader charge is not an oxidation state: in a salt it's usually smaller, and in an alloy it also counts how the atoms share the space.", "Our own script averages the atoms' charges, and gives any maximum of the density on a bond between two like atoms of a non-metal or metalloid to those atoms.", "The remaining notes are on the crystal's structure and ground state.", "The gap in r²SCAN is typically 20 to 30% too narrow, by our tests."], "caution": "The crystal's structure or ground state is in some doubt; see the notes after the results.", "values": {"mean_charges_e": {"Sc": 1.9, "S": -1.26}, "mean_basin_volumes_Å3": {"Sc": 10.2, "S": 28.5}}, "structure": {"cell": {"a": 6.452, "c": 17.621}, "sites": [["Sc", "12c", 0, 0, 0.1537], ["S", "18e", 0.3087, 0, 0.25]], "relaxed_in": "r²SCAN", "starting_structure": "a calculated one from the Alexandria database"}, "ground_state": {"method": "r²SCAN", "program": "our DFT code", "energy_above_hull_meV_per_atom": 37, "magnetic_order": "none"}, "notes_on_the_results": {"notes": ["The remaining notes are on the crystal's structure and ground state.", "The crystal lies 37 meV per atom above another structure of this formula, one from the Materials Project in space group Fddd."]}, "run_times": {"this_property": ["Our DFT code, r²SCAN single point with Bader charges (10 atoms, 6×6×6 k-mesh): 7 s on 4 vCPUs (AMD EPYC)."]}}